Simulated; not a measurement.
{"material": "amorphous Si₀.₈Zr₀.₂O₁.₄₅N₀.₃₆ on 4H-SiC", "family": "amorphous insulators on GaN and silicon carbide", "design": {"channel": "4H-SiC", "host": "Si", "guest": "Zr", "share": 0.2, "nitrogen": 0.2}, "what": "one periodic stack of amorphous Si₀.₈Zr₀.₂O₁.₄₅N₀.₃₆ and 4H-SiC(0001), with two interfaces", "formula": "Zr8C120H24N16O66Si151", "method": "Quenched from the melt with the learned potential PET-MAD, and partly relaxed in r²SCAN with the channel's inner planes held. The barriers use this stack's line-up, HSE06 edges for the channel, and dielectric-dependent PBE0 edges for the vibrating glass. The channel is two mirrored halves, whose backs are capped with hydrogen and face each other across a gap.", "check_against_measurements": {"summary": "Barriers for holes were compared with 18 photoemission values from three groups, mostly of simple oxides on GaN. A change of insulator within one group's values was 0.63 eV off, against 1.03 eV for predicting no change, but among the metal oxides alone it was hardly better than predicting no change. Barriers for electrons failed the same check (1.6 eV off, no better than no change), and oxynitrides, the interface's own dipole and the other properties are unchecked.", "properties": {"barrier for holes": {"bar": "missed, with an error in a change of 0.63 eV, where 0.5 was allowed and predicting no change gives 1.03", "least_change_taken_as_resolved": "0.65 eV"}}, "failed": {"barrier for electrons": "an error in a change of 1.63 eV, against a bar of 0.50 and 1.60 for predicting no change"}}, "known_limit": "Against 12 measured cases on GaN and SiC, ten of this method's conduction edges were within about 0.8 eV, as often high as low. MgO's was about 3 eV too low, and that of an oxide of Al and Ti 1.5 eV too high. So a change in the barrier for electrons between insulators was no better than predicting none.", "caveats": ["By our own rule, a cell is partly crystallised if its cations' strongest Bragg peak is over half a perfect crystal's. Glassy ones have 0.15 to 0.4 of it, and some lie between.", "The hybrid's gaps of these glasses can miss those of real films by about 2 eV either way. Silica's is 9.9 eV against a measured 8.9 (Afanas'ev and Stesmans, 2000), and MgO's barriers on GaN are 2.3 eV for holes and 0.1 for electrons, against a measured 1.2 and 2.8 (Supardan and colleagues, 2019)."], "against_photoemission": "This very pair wasn't compared. In the check's SiO₂ on 4H-SiC, the insulator's conduction edge over the channel's valence edge is 0.13 eV above one group's measured value, and the barrier for holes is 0.88 eV above one group's measured value. Nitrogen moves the valence edge, and this design may miss by another amount.", "quench_ps": 13.8, "partly_crystallised": false, "strongest_bragg_peak_of_the_cations": 0.198, "barriers_ev": {"electrons": 1.385, "holes": 2.256}, "r2scan_gap_at_one_k_point_ev": 1.834, "largest_force_left_ev_angstrom": 0.092, "structure_from_learned_potential": {"lattice_angstrom": [[9.228, 5.328, 0.0], [-9.228, 5.328, 0.0], [0.0, 0.0, 45.7]], "sites_fractional": [["Si", 0.992, 0.5001, 0.599], ["Si", 0.1644, 0.8255, 0.6042], ["Si", 0.0064, 0.0004, 0.6016], ["Si", 0.1673, 0.3347, 0.5992], ["Si", 0.3297, 0.6617, 0.5986], ["Si", 0.3332, 0.1692, 0.5994], ["Si", 0.4986, 0.5014, 0.5983], ["Si", 0.6659, 0.8362, 0.6014], ["Si", 0.4968, 0.9984, 0.6], ["Si", 0.6629, 0.3342, 0.5991], ["Si", 0.8281, 0.6659, 0.5981], ["Si", 0.8422, 0.1734, 0.6029], ["C", 0.1648, 0.6647, 0.5866], ["C", 0.329, 0.997, 0.5875], ["C", 0.1661, 0.1676, 0.5855], ["C", 0.3321, 0.4992, 0.5847], ["C", 0.4977, 0.8318, 0.5863], ["C", 0.4991, 0.3345, 0.5852], ["C", 0.6642, 0.6705, 0.5857], ["C", 0.836, 0.0022, 0.5886], ["C", 0.6685, 0.1667, 0.5883], ["C", 0.8276, 0.499, 0.5839], ["C", 0.0013, 0.8314, 0.5875], ["C", 0.0003, 0.3357, 0.5861], ["Si", 0.1664, 0.6669, 0.545], ["Si", 0.3315, 0.9985, 0.5455], ["Si", 0.1662, 0.1666, 0.5447], ["Si", 0.3327, 0.4997, 0.544], ["Si", 0.4996, 0.8328, 0.5448], ["Si", 0.5, 0.3336, 0.5443], ["Si", 0.6662, 0.6677, 0.5445], ["Si", 0.8341, 0.0007, 0.5459], ["Si", 0.6677, 0.1668, 0.5455], ["Si", 0.8322, 0.4997, 0.5439], ["Si", 0.0012, 0.8333, 0.5455], ["Si", 0.9997, 0.3332, 0.5448], ["C", 0.1667, 0.5, 0.5309], ["C", 0.3333, 0.8333, 0.5309], ["C", 0.1667, 1.0, 0.5309], ["C", 0.3333, 0.3333, 0.5309], ["C", 0.5, 0.6667, 0.5309], ["C", 0.5, 0.1667, 0.5309], ["C", 0.6667, 0.5, 0.5309], ["C", 0.8333, 0.8333, 0.5309], ["C", 0.6667, 1.0, 0.5309], ["C", 0.8333, 0.3333, 0.5309], ["C", 0.0, 0.6667, 0.5309], ["C", 0.0, 0.1667, 0.5309], ["Si", 0.1667, 0.5, 0.4895], ["Si", 0.3333, 0.8333, 0.4895], ["Si", 0.1667, 1.0, 0.4895], ["Si", 0.3333, 0.3333, 0.4895], ["Si", 0.5, 0.6667, 0.4895], ["Si", 0.5, 0.1667, 0.4895], ["Si", 0.6667, 0.5, 0.4895], ["Si", 0.8333, 0.8333, 0.4895], ["Si", 0.6667, 1.0, 0.4895], ["Si", 0.8333, 0.3333, 0.4895], ["Si", 0.0, 0.6667, 0.4895], ["Si", 0.0, 0.1667, 0.4895], ["C", 0.1667, 0.6667, 0.4757], ["C", 0.3333, 0.0, 0.4757], ["C", 0.1667, 0.1667, 0.4757], ["C", 0.3333, 0.5, 0.4757], ["C", 0.5, 0.8333, 0.4757], ["C", 0.5, 0.3333, 0.4757], ["C", 0.6667, 0.6667, 0.4757], ["C", 0.8333, 0.0, 0.4757], ["C", 0.6667, 0.1667, 0.4757], ["C", 0.8333, 0.5, 0.4757], ["C", 0.0, 0.8333, 0.4757], ["C", 0.0, 0.3333, 0.4757], ["Si", 0.1667, 0.6667, 0.4344], ["Si", 0.3333, 0.0, 0.4344], ["Si", 0.1667, 0.1667, 0.4344], ["Si", 0.3333, 0.5, 0.4344], ["Si", 0.5, 0.8333, 0.4344], ["Si", 0.5, 0.3333, 0.4344], ["Si", 0.6667, 0.6667, 0.4344], ["Si", 0.8333, 0.0, 0.4344], ["Si", 0.6667, 0.1667, 0.4344], ["Si", 0.8333, 0.5, 0.4344], ["Si", 0.0, 0.8333, 0.4344], ["Si", 0.0, 0.3333, 0.4344], ["C", 1.0, 0.5, 0.4207], ["C", 0.1667, 0.8333, 0.4207], ["C", 0.0, 0.0, 0.4207], ["C", 0.1667, 0.3333, 0.4207], ["C", 0.3333, 0.6667, 0.4207], ["C", 0.3333, 0.1667, 0.4207], ["C", 0.5, 0.5, 0.4207], ["C", 0.6667, 0.8333, 0.4207], ["C", 0.5, 1.0, 0.4207], ["C", 0.6667, 0.3333, 0.4207], ["C", 0.8333, 0.6667, 0.4207], ["C", 0.8333, 0.1667, 0.4207], ["Si", 1.0, 0.5, 0.3793], ["Si", 0.1667, 0.8333, 0.3793], ["Si", 0.0, 0.0, 0.3793], ["Si", 0.1667, 0.3333, 0.3793], ["Si", 0.3333, 0.6667, 0.3793], ["Si", 0.3333, 0.1667, 0.3793], ["Si", 0.5, 0.5, 0.3793], ["Si", 0.6667, 0.8333, 0.3793], ["Si", 0.5, 1.0, 0.3793], ["Si", 0.6667, 0.3333, 0.3793], ["Si", 0.8333, 0.6667, 0.3793], ["Si", 0.8333, 0.1667, 0.3793], ["C", 0.1667, 0.6667, 0.3655], ["C", 0.3333, 0.0, 0.3655], ["C", 0.1667, 0.1667, 0.3655], ["C", 0.3333, 0.5, 0.3655], ["C", 0.5, 0.8333, 0.3655], ["C", 0.5, 0.3333, 0.3655], ["C", 0.6667, 0.6667, 0.3655], ["C", 0.8333, 0.0, 0.3655], ["C", 0.6667, 0.1667, 0.3655], ["C", 0.8333, 0.5, 0.3655], ["C", 0.0, 0.8333, 0.3655], ["C", 0.0, 0.3333, 0.3655], ["H", 0.1667, 0.6667, 0.3421], ["H", 0.3333, 0.0, 0.3421], ["H", 0.1667, 0.1667, 0.3421], ["H", 0.3333, 0.5, 0.3421], ["H", 0.5, 0.8333, 0.3421], ["H", 0.5, 0.3333, 0.3421], ["H", 0.6667, 0.6667, 0.3421], ["H", 0.8333, 0.0, 0.3421], ["H", 0.6667, 0.1667, 0.3421], ["H", 0.8333, 0.5, 0.3421], ["H", 0.0, 0.8333, 0.3421], ["H", 0.0, 0.3333, 0.3421], ["Si", 0.9934, 0.5023, 0.9989], ["Si", 0.1745, 0.8436, 0.0002], ["Si", 0.9999, 0.0053, 0.0045], ["Si", 0.1675, 0.3463, 0.0003], ["Si", 0.3372, 0.6722, 0.0016], ["Si", 0.3248, 0.1711, 0.0002], ["Si", 0.4985, 0.5064, 0.0012], ["Si", 0.6713, 0.842, 0.0013], ["Si", 0.5013, 0.0011, 0.0012], ["Si", 0.6497, 0.329, 0.9972], ["Si", 0.8397, 0.6759, 0.9979], ["Si", 0.8481, 0.1788, 0.9981], ["C", 0.1658, 0.6707, 0.0122], ["C", 0.3376, 0.0088, 0.0147], ["C", 0.1636, 0.1745, 0.0147], ["C", 0.3341, 0.5057, 0.0156], ["C", 0.503, 0.837, 0.015], ["C", 0.4935, 0.3363, 0.0138], ["C", 0.6708, 0.6729, 0.0126], ["C", 0.835, 0.0079, 0.0151], ["C", 0.6718, 0.1721, 0.0108], ["C", 0.8248, 0.5009, 0.0114], ["C", 0.0046, 0.8385, 0.0142], ["C", 0.0014, 0.3426, 0.0142], ["Si", 0.1661, 0.667, 0.0546], ["Si", 0.3342, 0.0017, 0.0554], ["Si", 0.1667, 0.1686, 0.0557], ["Si", 0.3331, 0.5005, 0.0559], ["Si", 0.5006, 0.8337, 0.0558], ["Si", 0.499, 0.3335, 0.055], ["Si", 0.6678, 0.6675, 0.0547], ["Si", 0.8334, 0.0018, 0.0559], ["Si", 0.6683, 0.1685, 0.054], ["Si", 0.8309, 0.4997, 0.054], ["Si", 0.0007, 0.8334, 0.0555], ["Si", 0.9999, 0.3347, 0.0552], ["C", 0.1667, 0.5, 0.0687], ["C", 0.3333, 0.8333, 0.0687], ["C", 0.1667, 1.0, 0.0687], ["C", 0.3333, 0.3333, 0.0687], ["C", 0.5, 0.6667, 0.0687], ["C", 0.5, 0.1667, 0.0687], ["C", 0.6667, 0.5, 0.0687], ["C", 0.8333, 0.8333, 0.0687], ["C", 0.6667, 1.0, 0.0687], ["C", 0.8333, 0.3333, 0.0687], ["C", 0.0, 0.6667, 0.0687], ["C", 0.0, 0.1667, 0.0687], ["Si", 0.1667, 0.5, 0.1102], ["Si", 0.3333, 0.8333, 0.1102], ["Si", 0.1667, 1.0, 0.1102], ["Si", 0.3333, 0.3333, 0.1102], ["Si", 0.5, 0.6667, 0.1102], ["Si", 0.5, 0.1667, 0.1102], ["Si", 0.6667, 0.5, 0.1102], ["Si", 0.8333, 0.8333, 0.1102], ["Si", 0.6667, 1.0, 0.1102], ["Si", 0.8333, 0.3333, 0.1102], ["Si", 0.0, 0.6667, 0.1102], ["Si", 0.0, 0.1667, 0.1102], ["C", 0.1667, 0.6667, 0.124], ["C", 0.3333, 0.0, 0.124], ["C", 0.1667, 0.1667, 0.124], ["C", 0.3333, 0.5, 0.124], ["C", 0.5, 0.8333, 0.124], ["C", 0.5, 0.3333, 0.124], ["C", 0.6667, 0.6667, 0.124], ["C", 0.8333, 0.0, 0.124], ["C", 0.6667, 0.1667, 0.124], ["C", 0.8333, 0.5, 0.124], ["C", 0.0, 0.8333, 0.124], ["C", 0.0, 0.3333, 0.124], ["Si", 0.1667, 0.6667, 0.1653], ["Si", 0.3333, 0.0, 0.1653], ["Si", 0.1667, 0.1667, 0.1653], ["Si", 0.3333, 0.5, 0.1653], ["Si", 0.5, 0.8333, 0.1653], ["Si", 0.5, 0.3333, 0.1653], ["Si", 0.6667, 0.6667, 0.1653], ["Si", 0.8333, 0.0, 0.1653], ["Si", 0.6667, 0.1667, 0.1653], ["Si", 0.8333, 0.5, 0.1653], ["Si", 0.0, 0.8333, 0.1653], ["Si", 0.0, 0.3333, 0.1653], ["C", 1.0, 0.5, 0.1789], ["C", 0.1667, 0.8333, 0.1789], ["C", 0.0, 0.0, 0.1789], ["C", 0.1667, 0.3333, 0.1789], ["C", 0.3333, 0.6667, 0.1789], ["C", 0.3333, 0.1667, 0.1789], ["C", 0.5, 0.5, 0.1789], ["C", 0.6667, 0.8333, 0.1789], ["C", 0.5, 1.0, 0.1789], ["C", 0.6667, 0.3333, 0.1789], ["C", 0.8333, 0.6667, 0.1789], ["C", 0.8333, 0.1667, 0.1789], ["Si", 1.0, 0.5, 0.2204], ["Si", 0.1667, 0.8333, 0.2204], ["Si", 0.0, 0.0, 0.2204], ["Si", 0.1667, 0.3333, 0.2204], ["Si", 0.3333, 0.6667, 0.2204], ["Si", 0.3333, 0.1667, 0.2204], ["Si", 0.5, 0.5, 0.2204], ["Si", 0.6667, 0.8333, 0.2204], ["Si", 0.5, 1.0, 0.2204], ["Si", 0.6667, 0.3333, 0.2204], ["Si", 0.8333, 0.6667, 0.2204], ["Si", 0.8333, 0.1667, 0.2204], ["C", 0.1667, 0.6667, 0.2342], ["C", 0.3333, 0.0, 0.2342], ["C", 0.1667, 0.1667, 0.2342], ["C", 0.3333, 0.5, 0.2342], ["C", 0.5, 0.8333, 0.2342], ["C", 0.5, 0.3333, 0.2342], ["C", 0.6667, 0.6667, 0.2342], ["C", 0.8333, 0.0, 0.2342], ["C", 0.6667, 0.1667, 0.2342], ["C", 0.8333, 0.5, 0.2342], ["C", 0.0, 0.8333, 0.2342], ["C", 0.0, 0.3333, 0.2342], ["H", 0.1667, 0.6667, 0.2576], ["H", 0.3333, 0.0, 0.2576], ["H", 0.1667, 0.1667, 0.2576], ["H", 0.3333, 0.5, 0.2576], ["H", 0.5, 0.8333, 0.2576], ["H", 0.5, 0.3333, 0.2576], ["H", 0.6667, 0.6667, 0.2576], ["H", 0.8333, 0.0, 0.2576], ["H", 0.6667, 0.1667, 0.2576], ["H", 0.8333, 0.5, 0.2576], ["H", 0.0, 0.8333, 0.2576], ["H", 0.0, 0.3333, 0.2576], ["O", 0.4104, 0.0781, 0.9253], ["O", 0.5661, 0.2073, 0.7091], ["O", 0.2856, 0.2146, 0.7545], ["Si", 0.3685, 0.7688, 0.7935], ["Si", 0.867, 0.8693, 0.8386], ["Si", 0.4169, 0.859, 0.8864], ["O", 0.1898, 0.6631, 0.7102], ["O", 0.9944, 0.6914, 0.7612], ["Si", 0.9517, 0.8094, 0.7495], ["N", 0.9592, 0.503, 0.6351], ["N", 0.4484, 0.3383, 0.912], ["O", 0.7963, 0.9116, 0.8648], ["Si", 0.238, 0.6001, 0.7369], ["Si", 0.3352, 0.3408, 0.8324], ["N", 0.9752, 0.1844, 0.7693], ["O", 0.3554, 0.6711, 0.9659], ["O", 0.4895, 0.9812, 0.6356], ["Si", 0.5546, 0.6348, 0.8104], ["O", 0.3701, 0.0197, 0.7416], ["N", 0.291, 0.1629, 0.9625], ["O", 0.0456, 0.9123, 0.9219], ["O", 0.2133, 0.3252, 0.8091], ["O", 0.4835, 0.5057, 0.634], ["N", 0.8961, 0.1772, 0.9607], ["Si", 0.3448, 0.4873, 0.6524], ["O", 0.8368, 0.7234, 0.7237], ["O", 0.7692, 0.4031, 0.9183], ["Si", 0.0539, 0.3016, 0.9354], ["Si", 0.8297, 0.1413, 0.7472], ["Si", 0.7517, 0.5607, 0.7104], ["O", 0.6658, 0.3532, 0.6353], ["O", 0.0362, 0.0077, 0.6365], ["N", 0.8429, 0.542, 0.6829], ["Zr", 0.6677, 0.4827, 0.896], ["N", 0.1807, 0.3845, 0.9634], ["O", 0.9677, 0.4828, 0.9639], ["Si", 0.4442, 0.2323, 0.9399], ["Si", 0.4161, 0.045, 0.707], ["Si", 0.0237, 0.2843, 0.6602], ["N", 0.3219, 0.4983, 0.7341], ["O", 0.3342, 0.8153, 0.9179], ["O", 0.7025, 0.8715, 0.9657], ["Si", 0.6346, 0.0871, 0.7948], ["O", 0.3375, 0.3699, 0.681], ["Si", 0.3103, 0.3649, 0.9009], ["N", 0.0109, 0.3954, 0.9113], ["O", 0.9633, 0.7873, 0.8444], ["O", 0.7609, 0.4421, 0.7368], ["O", 0.8694, 0.7016, 0.9628], ["O", 0.3473, 0.5204, 0.9164], ["N", 0.7348, 0.9995, 0.7992], ["O", 0.7365, 0.9642, 0.7418], ["O", 0.8644, 0.5375, 0.8082], ["Zr", 0.1962, 0.3287, 0.7656], ["Zr", 0.193, 0.1363, 0.6652], ["O", 0.0658, 0.4298, 0.6787], ["O", 0.918, 0.2611, 0.8239], ["Si", 0.2733, 0.6434, 0.8404], ["O", 0.9693, 0.0258, 0.8221], ["O", 0.8697, 0.8552, 0.7736], ["O", 0.3473, 0.1999, 0.839], ["O", 0.6529, 0.841, 0.6375], ["Zr", 0.9205, 0.4935, 0.7712], ["Zr", 0.9233, 0.3642, 0.8631], ["O", 0.3151, 0.393, 0.8653], ["Si", 0.756, 0.0014, 0.887], ["Zr", 0.4926, 0.8355, 0.6606], ["Zr", 0.0756, 0.6212, 0.6709], ["Si", 0.2508, 0.0476, 0.7576], ["O", 0.3401, 0.1826, 0.6344], ["O", 0.8111, 0.1647, 0.8772], ["O", 0.5863, 0.2965, 0.9629], ["O", 0.2887, 0.0528, 0.6902], ["O", 0.3314, 0.6442, 0.6363], ["O", 0.4875, 0.9715, 0.9662], ["Si", 0.9392, 0.4841, 0.9286], ["Zr", 0.3737, 0.0395, 0.8266], ["O", 0.5944, 0.1663, 0.8201], ["O", 0.8348, 0.2373, 0.7184], ["O", 0.0966, 0.9523, 0.7405], ["O", 0.383, 0.9595, 0.8654], ["O", 0.8027, 0.4967, 0.8598], ["Si", 0.7028, 0.2657, 0.7298], ["O", 0.468, 0.9343, 0.6957], ["N", 0.1956, 0.8764, 0.963], ["O", 0.5818, 0.5162, 0.7112], ["O", 0.9962, 0.999, 0.9669], ["O", 0.4873, 0.4616, 0.8164], ["O", 0.329, 0.7309, 0.7601], ["O", 0.1467, 0.2452, 0.9142], ["O", 0.5864, 0.9252, 0.8939], ["Si", 0.3558, 0.9268, 0.9432], ["O", 0.8411, 0.998, 0.9164], ["O", 0.8042, 0.6438, 0.6335], ["N", 0.1801, 0.3475, 0.6374], ["O", 0.0371, 0.1736, 0.6826], ["O", 0.2461, 0.7557, 0.8182], ["Si", 0.73, 0.8777, 0.7721], ["O", 0.8783, 0.1986, 0.6388], ["Si", 0.4228, 0.4991, 0.7055], ["Si", 0.3453, 0.526, 0.9514], ["Si", 0.843, 0.005, 0.9506], ["O", 0.1003, 0.4859, 0.7595], ["O", 0.004, 0.6524, 0.9194], ["Si", 0.9161, 0.1294, 0.8058], ["O", 0.1169, 0.5091, 0.8477], ["O", 0.4793, 0.5108, 0.9657], ["O", 0.5949, 0.7151, 0.7775], ["O", 0.244, 0.0049, 0.7915], ["O", 0.3559, 0.7049, 0.8706], ["O", 0.4709, 0.9443, 0.7926], ["O", 0.1633, 0.7965, 0.6401], ["Si", 0.8057, 0.5016, 0.6468], ["Si", 0.1432, 0.997, 0.9502], ["N", 0.4087, 0.662, 0.8159], ["Si", 0.8344, 0.6221, 0.8344], ["Si", 0.9158, 0.7376, 0.9269], ["N", 0.7148, 0.2001, 0.7646], ["N", 0.7599, 0.6765, 0.9094], ["O", 0.4306, 0.6194, 0.6809], ["N", 0.7213, 0.6971, 0.8275]]}, "structure_after_r2scan": {"lattice_angstrom": [[9.228, 5.328, 0.0], [-9.228, 5.328, 0.0], [0.0, 0.0, 45.7]], "sites_fractional": [["Si", 0.9931, 0.4977, 0.5985], ["Si", 0.1648, 0.8226, 0.6038], ["Si", 0.0065, 0.9968, 0.6009], ["Si", 0.1682, 0.332, 0.5987], ["Si", 0.3305, 0.6592, 0.5984], ["Si", 0.3339, 0.1658, 0.5989], ["Si", 0.4994, 0.4982, 0.5977], ["Si", 0.6675, 0.833, 0.6005], ["Si", 0.4976, 0.9952, 0.6], ["Si", 0.6635, 0.331, 0.5988], ["Si", 0.8285, 0.6626, 0.598], ["Si", 0.8432, 0.1701, 0.6022], ["C", 0.166, 0.6625, 0.5863], ["C", 0.3303, 0.9947, 0.5874], ["C", 0.1667, 0.1649, 0.5853], ["C", 0.3329, 0.4971, 0.5845], ["C", 0.4987, 0.8294, 0.5861], ["C", 0.4996, 0.3316, 0.585], ["C", 0.665, 0.6673, 0.5854], ["C", 0.8369, 0.9998, 0.588], ["C", 0.6691, 0.1639, 0.5882], ["C", 0.8282, 0.4965, 0.5838], ["C", 0.001, 0.8281, 0.5872], ["C", 0.0013, 0.3334, 0.5858], ["Si", 0.1666, 0.6664, 0.5449], ["Si", 0.3318, 0.998, 0.5454], ["Si", 0.1663, 0.1662, 0.5446], ["Si", 0.3328, 0.4994, 0.5439], ["Si", 0.4996, 0.8323, 0.5447], ["Si", 0.5001, 0.3331, 0.5442], ["Si", 0.6664, 0.6671, 0.5444], ["Si", 0.8342, 0.0002, 0.5456], ["Si", 0.6677, 0.1661, 0.5455], ["Si", 0.8322, 0.4992, 0.5438], ["Si", 0.001, 0.8325, 0.5454], ["Si", 0.0, 0.333, 0.5447], ["C", 0.1667, 0.5, 0.5309], ["C", 0.3333, 0.8333, 0.5309], ["C", 0.1667, 1.0, 0.5309], ["C", 0.3333, 0.3333, 0.5309], ["C", 0.5, 0.6667, 0.5309], ["C", 0.5, 0.1667, 0.5309], ["C", 0.6667, 0.5, 0.5309], ["C", 0.8333, 0.8333, 0.5309], ["C", 0.6667, 1.0, 0.5309], ["C", 0.8333, 0.3333, 0.5309], ["C", 0.0, 0.6667, 0.5309], ["C", 0.0, 0.1667, 0.5309], ["Si", 0.1667, 0.5, 0.4895], ["Si", 0.3333, 0.8333, 0.4895], ["Si", 0.1667, 1.0, 0.4895], ["Si", 0.3333, 0.3333, 0.4895], ["Si", 0.5, 0.6667, 0.4895], ["Si", 0.5, 0.1667, 0.4895], ["Si", 0.6667, 0.5, 0.4895], ["Si", 0.8333, 0.8333, 0.4895], ["Si", 0.6667, 1.0, 0.4895], ["Si", 0.8333, 0.3333, 0.4895], ["Si", 0.0, 0.6667, 0.4895], ["Si", 0.0, 0.1667, 0.4895], ["C", 0.1667, 0.6667, 0.4757], ["C", 0.3333, 0.0, 0.4757], ["C", 0.1667, 0.1667, 0.4757], ["C", 0.3333, 0.5, 0.4757], ["C", 0.5, 0.8333, 0.4757], ["C", 0.5, 0.3333, 0.4757], ["C", 0.6667, 0.6667, 0.4757], ["C", 0.8333, 0.0, 0.4757], ["C", 0.6667, 0.1667, 0.4757], ["C", 0.8333, 0.5, 0.4757], ["C", 0.0, 0.8333, 0.4757], ["C", 0.0, 0.3333, 0.4757], ["Si", 0.1667, 0.6667, 0.4344], ["Si", 0.3333, 0.0, 0.4344], ["Si", 0.1667, 0.1667, 0.4344], ["Si", 0.3333, 0.5, 0.4344], ["Si", 0.5, 0.8333, 0.4344], ["Si", 0.5, 0.3333, 0.4344], ["Si", 0.6667, 0.6667, 0.4344], ["Si", 0.8333, 0.0, 0.4344], ["Si", 0.6667, 0.1667, 0.4344], ["Si", 0.8333, 0.5, 0.4344], ["Si", 0.0, 0.8333, 0.4344], ["Si", 0.0, 0.3333, 0.4344], ["C", 1.0, 0.5, 0.4207], ["C", 0.1667, 0.8333, 0.4207], ["C", 0.0, 0.0, 0.4207], ["C", 0.1667, 0.3333, 0.4207], ["C", 0.3333, 0.6667, 0.4207], ["C", 0.3333, 0.1667, 0.4207], ["C", 0.5, 0.5, 0.4207], ["C", 0.6667, 0.8333, 0.4207], ["C", 0.5, 1.0, 0.4207], ["C", 0.6667, 0.3333, 0.4207], ["C", 0.8333, 0.6667, 0.4207], ["C", 0.8333, 0.1667, 0.4207], ["Si", 1.0, 0.5, 0.3793], ["Si", 0.1667, 0.8333, 0.3793], ["Si", 0.0, 0.0, 0.3793], ["Si", 0.1667, 0.3333, 0.3793], ["Si", 0.3333, 0.6667, 0.3793], ["Si", 0.3333, 0.1667, 0.3793], ["Si", 0.5, 0.5, 0.3793], ["Si", 0.6667, 0.8333, 0.3793], ["Si", 0.5, 1.0, 0.3793], ["Si", 0.6667, 0.3333, 0.3793], ["Si", 0.8333, 0.6667, 0.3793], ["Si", 0.8333, 0.1667, 0.3793], ["C", 0.1667, 0.6667, 0.3655], ["C", 0.3333, 0.0, 0.3655], ["C", 0.1667, 0.1667, 0.3655], ["C", 0.3333, 0.5, 0.3655], ["C", 0.5, 0.8333, 0.3655], ["C", 0.5, 0.3333, 0.3655], ["C", 0.6667, 0.6667, 0.3655], ["C", 0.8333, 0.0, 0.3655], ["C", 0.6667, 0.1667, 0.3655], ["C", 0.8333, 0.5, 0.3655], ["C", 0.0, 0.8333, 0.3655], ["C", 0.0, 0.3333, 0.3655], ["H", 0.1667, 0.6667, 0.3421], ["H", 0.3333, 0.0, 0.3421], ["H", 0.1667, 0.1667, 0.3421], ["H", 0.3333, 0.5, 0.3421], ["H", 0.5, 0.8333, 0.3421], ["H", 0.5, 0.3333, 0.3421], ["H", 0.6667, 0.6667, 0.3421], ["H", 0.8333, 0.0, 0.3421], ["H", 0.6667, 0.1667, 0.3421], ["H", 0.8333, 0.5, 0.3421], ["H", 0.0, 0.8333, 0.3421], ["H", 0.0, 0.3333, 0.3421], ["Si", 0.993, 0.4981, 0.9987], ["Si", 0.1735, 0.839, 0.0], ["Si", 0.9991, 0.0011, 0.0043], ["Si", 0.1666, 0.3421, 0.0001], ["Si", 0.3363, 0.6682, 0.0012], ["Si", 0.324, 0.1668, 1.0], ["Si", 0.4982, 0.5031, 0.0009], ["Si", 0.6697, 0.8379, 0.0011], ["Si", 0.5002, 0.9975, 0.0009], ["Si", 0.6488, 0.325, 0.9969], ["Si", 0.8388, 0.672, 0.9974], ["Si", 0.8469, 0.1748, 0.9978], ["C", 0.1651, 0.6667, 0.0121], ["C", 0.3369, 0.0052, 0.0145], ["C", 0.1627, 0.1708, 0.0144], ["C", 0.3337, 0.5025, 0.0154], ["C", 0.502, 0.8338, 0.0147], ["C", 0.4932, 0.3335, 0.0135], ["C", 0.6702, 0.6697, 0.0124], ["C", 0.8342, 0.0042, 0.0148], ["C", 0.6706, 0.1686, 0.0106], ["C", 0.8247, 0.4977, 0.011], ["C", 0.0034, 0.8348, 0.014], ["C", 0.0006, 0.3389, 0.014], ["Si", 0.1661, 0.6662, 0.0545], ["Si", 0.3341, 0.0012, 0.0553], ["Si", 0.1664, 0.168, 0.0556], ["Si", 0.333, 0.5, 0.0557], ["Si", 0.5004, 0.8329, 0.0556], ["Si", 0.4987, 0.3329, 0.0549], ["Si", 0.6676, 0.6669, 0.0546], ["Si", 0.8333, 0.0013, 0.0557], ["Si", 0.6682, 0.1677, 0.0539], ["Si", 0.8307, 0.4989, 0.0538], ["Si", 0.0006, 0.8327, 0.0553], ["Si", 0.9997, 0.3339, 0.055], ["C", 0.1667, 0.5, 0.0687], ["C", 0.3333, 0.8333, 0.0687], ["C", 0.1667, 1.0, 0.0687], ["C", 0.3333, 0.3333, 0.0687], ["C", 0.5, 0.6667, 0.0687], ["C", 0.5, 0.1667, 0.0687], ["C", 0.6667, 0.5, 0.0687], ["C", 0.8333, 0.8333, 0.0687], ["C", 0.6667, 1.0, 0.0687], ["C", 0.8333, 0.3333, 0.0687], ["C", 0.0, 0.6667, 0.0687], ["C", 0.0, 0.1667, 0.0687], ["Si", 0.1667, 0.5, 0.1102], ["Si", 0.3333, 0.8333, 0.1102], ["Si", 0.1667, 1.0, 0.1102], ["Si", 0.3333, 0.3333, 0.1102], ["Si", 0.5, 0.6667, 0.1102], ["Si", 0.5, 0.1667, 0.1102], ["Si", 0.6667, 0.5, 0.1102], ["Si", 0.8333, 0.8333, 0.1102], ["Si", 0.6667, 1.0, 0.1102], ["Si", 0.8333, 0.3333, 0.1102], ["Si", 0.0, 0.6667, 0.1102], ["Si", 0.0, 0.1667, 0.1102], ["C", 0.1667, 0.6667, 0.124], ["C", 0.3333, 0.0, 0.124], ["C", 0.1667, 0.1667, 0.124], ["C", 0.3333, 0.5, 0.124], ["C", 0.5, 0.8333, 0.124], ["C", 0.5, 0.3333, 0.124], ["C", 0.6667, 0.6667, 0.124], ["C", 0.8333, 0.0, 0.124], ["C", 0.6667, 0.1667, 0.124], ["C", 0.8333, 0.5, 0.124], ["C", 0.0, 0.8333, 0.124], ["C", 0.0, 0.3333, 0.124], ["Si", 0.1667, 0.6667, 0.1653], ["Si", 0.3333, 0.0, 0.1653], ["Si", 0.1667, 0.1667, 0.1653], ["Si", 0.3333, 0.5, 0.1653], ["Si", 0.5, 0.8333, 0.1653], ["Si", 0.5, 0.3333, 0.1653], ["Si", 0.6667, 0.6667, 0.1653], ["Si", 0.8333, 0.0, 0.1653], ["Si", 0.6667, 0.1667, 0.1653], ["Si", 0.8333, 0.5, 0.1653], ["Si", 0.0, 0.8333, 0.1653], ["Si", 0.0, 0.3333, 0.1653], ["C", 1.0, 0.5, 0.1789], ["C", 0.1667, 0.8333, 0.1789], ["C", 0.0, 0.0, 0.1789], ["C", 0.1667, 0.3333, 0.1789], ["C", 0.3333, 0.6667, 0.1789], ["C", 0.3333, 0.1667, 0.1789], ["C", 0.5, 0.5, 0.1789], ["C", 0.6667, 0.8333, 0.1789], ["C", 0.5, 1.0, 0.1789], ["C", 0.6667, 0.3333, 0.1789], ["C", 0.8333, 0.6667, 0.1789], ["C", 0.8333, 0.1667, 0.1789], ["Si", 1.0, 0.5, 0.2204], ["Si", 0.1667, 0.8333, 0.2204], ["Si", 0.0, 0.0, 0.2204], ["Si", 0.1667, 0.3333, 0.2204], ["Si", 0.3333, 0.6667, 0.2204], ["Si", 0.3333, 0.1667, 0.2204], ["Si", 0.5, 0.5, 0.2204], ["Si", 0.6667, 0.8333, 0.2204], ["Si", 0.5, 1.0, 0.2204], ["Si", 0.6667, 0.3333, 0.2204], ["Si", 0.8333, 0.6667, 0.2204], ["Si", 0.8333, 0.1667, 0.2204], ["C", 0.1667, 0.6667, 0.2342], ["C", 0.3333, 0.0, 0.2342], ["C", 0.1667, 0.1667, 0.2342], ["C", 0.3333, 0.5, 0.2342], ["C", 0.5, 0.8333, 0.2342], ["C", 0.5, 0.3333, 0.2342], ["C", 0.6667, 0.6667, 0.2342], ["C", 0.8333, 0.0, 0.2342], ["C", 0.6667, 0.1667, 0.2342], ["C", 0.8333, 0.5, 0.2342], ["C", 0.0, 0.8333, 0.2342], ["C", 0.0, 0.3333, 0.2342], ["H", 0.1667, 0.6667, 0.2576], ["H", 0.3333, 0.0, 0.2576], ["H", 0.1667, 0.1667, 0.2576], ["H", 0.3333, 0.5, 0.2576], ["H", 0.5, 0.8333, 0.2576], ["H", 0.5, 0.3333, 0.2576], ["H", 0.6667, 0.6667, 0.2576], ["H", 0.8333, 0.0, 0.2576], ["H", 0.6667, 0.1667, 0.2576], ["H", 0.8333, 0.5, 0.2576], ["H", 0.0, 0.8333, 0.2576], ["H", 0.0, 0.3333, 0.2576], ["O", 0.405, 0.068, 0.9249], ["O", 0.5695, 0.1904, 0.7089], ["O", 0.2826, 0.193, 0.7536], ["Si", 0.3689, 0.7508, 0.7938], ["Si", 0.87, 0.8519, 0.8393], ["Si", 0.417, 0.8411, 0.8869], ["O", 0.19, 0.6479, 0.7105], ["O", 0.9945, 0.666, 0.7615], ["Si", 0.9518, 0.7849, 0.7505], ["N", 0.9615, 0.501, 0.6346], ["N", 0.4472, 0.3284, 0.912], ["O", 0.8025, 0.9015, 0.8648], ["Si", 0.2345, 0.5798, 0.7368], ["Si", 0.3354, 0.3206, 0.8332], ["N", 0.977, 0.1628, 0.7694], ["O", 0.3541, 0.6645, 0.9654], ["O", 0.49, 0.9723, 0.6355], ["Si", 0.5543, 0.6169, 0.8117], ["O", 0.3719, 0.0026, 0.7413], ["N", 0.2879, 0.1549, 0.962], ["O", 0.0463, 0.9041, 0.9212], ["O", 0.2163, 0.3038, 0.8091], ["O", 0.4836, 0.4996, 0.6333], ["N", 0.8962, 0.1704, 0.9603], ["Si", 0.3462, 0.4767, 0.6524], ["O", 0.833, 0.7012, 0.7253], ["O", 0.7691, 0.3946, 0.9191], ["Si", 0.0522, 0.293, 0.9356], ["Si", 0.8314, 0.1177, 0.7474], ["Si", 0.7518, 0.5412, 0.7108], ["O", 0.6674, 0.3492, 0.6348], ["O", 0.0372, 0.0018, 0.6358], ["N", 0.8447, 0.5315, 0.6827], ["Zr", 0.6678, 0.4711, 0.8962], ["N", 0.1804, 0.3781, 0.963], ["O", 0.9684, 0.4749, 0.9635], ["Si", 0.4417, 0.2227, 0.94], ["Si", 0.4177, 0.0289, 0.7067], ["Si", 0.026, 0.275, 0.6598], ["N", 0.32, 0.4793, 0.7336], ["O", 0.3355, 0.8065, 0.9182], ["O", 0.6998, 0.8661, 0.9654], ["Si", 0.638, 0.0672, 0.7949], ["O", 0.3396, 0.3562, 0.6803], ["Si", 0.3078, 0.3525, 0.9013], ["N", 0.0087, 0.3844, 0.9107], ["O", 0.9652, 0.7683, 0.8443], ["O", 0.7646, 0.4211, 0.7364], ["O", 0.8672, 0.6954, 0.9621], ["O", 0.3451, 0.5093, 0.9162], ["N", 0.7383, 0.9803, 0.7992], ["O", 0.7381, 0.9404, 0.7424], ["O", 0.8575, 0.5177, 0.8081], ["Zr", 0.1973, 0.3095, 0.7655], ["Zr", 0.1937, 0.1222, 0.6648], ["O", 0.0625, 0.4188, 0.6782], ["O", 0.9198, 0.241, 0.824], ["Si", 0.2721, 0.6269, 0.8408], ["O", 0.9735, 0.0061, 0.8221], ["O", 0.8711, 0.8323, 0.7746], ["O", 0.3496, 0.1807, 0.8393], ["O", 0.6568, 0.834, 0.6366], ["Zr", 0.9171, 0.4675, 0.772], ["Zr", 0.9219, 0.3472, 0.8631], ["O", 0.3098, 0.3737, 0.8655], ["Si", 0.7566, 0.9858, 0.8872], ["Zr", 0.4975, 0.8269, 0.6597], ["Zr", 0.0789, 0.6135, 0.6703], ["Si", 0.2507, 0.027, 0.7573], ["O", 0.34, 0.1766, 0.6341], ["O", 0.8029, 0.1471, 0.8769], ["O", 0.5839, 0.2882, 0.9627], ["O", 0.2917, 0.0376, 0.6896], ["O", 0.3322, 0.6405, 0.6362], ["O", 0.4858, 0.9661, 0.9659], ["Si", 0.9403, 0.4759, 0.9284], ["Zr", 0.3756, 0.0198, 0.8265], ["O", 0.5958, 0.1469, 0.8198], ["O", 0.8328, 0.2098, 0.7181], ["O", 0.0959, 0.9273, 0.7406], ["O", 0.3893, 0.9438, 0.8654], ["O", 0.8033, 0.4782, 0.8602], ["Si", 0.7051, 0.2439, 0.7297], ["O", 0.4691, 0.9177, 0.6958], ["N", 0.1938, 0.8691, 0.9626], ["O", 0.581, 0.4956, 0.7113], ["O", 0.9943, 0.9914, 0.9663], ["O", 0.4891, 0.4445, 0.8182], ["O", 0.323, 0.7069, 0.761], ["O", 0.1435, 0.2339, 0.9142], ["O", 0.5861, 0.9005, 0.8935], ["Si", 0.3536, 0.9183, 0.9431], ["O", 0.8442, 0.9893, 0.9166], ["O", 0.8043, 0.6378, 0.6333], ["N", 0.182, 0.343, 0.637], ["O", 0.0398, 0.1635, 0.6818], ["O", 0.2487, 0.742, 0.8186], ["Si", 0.7318, 0.8555, 0.773], ["O", 0.8821, 0.1921, 0.638], ["Si", 0.4237, 0.4833, 0.7052], ["Si", 0.3442, 0.5191, 0.9512], ["Si", 0.8424, 0.998, 0.9508], ["O", 0.0951, 0.4615, 0.7586], ["O", 0.0056, 0.644, 0.9192], ["Si", 0.9203, 0.1099, 0.8059], ["O", 0.1135, 0.4922, 0.8463], ["O", 0.4792, 0.5059, 0.9653], ["O", 0.5945, 0.6939, 0.7784], ["O", 0.2483, 0.9873, 0.7913], ["O", 0.3492, 0.6852, 0.8715], ["O", 0.4746, 0.9248, 0.792], ["O", 0.1636, 0.7923, 0.6396], ["Si", 0.8072, 0.4964, 0.6467], ["Si", 0.1417, 0.9891, 0.9496], ["N", 0.408, 0.6441, 0.8166], ["Si", 0.8338, 0.6036, 0.8349], ["Si", 0.9165, 0.729, 0.9265], ["N", 0.7177, 0.1799, 0.7646], ["N", 0.7647, 0.6676, 0.9074], ["O", 0.4314, 0.6051, 0.6806], ["N", 0.7219, 0.6807, 0.8285]]}, "definitions": "The barrier for holes is the channel's valence edge less the insulator's, and that for electrons is the insulator's conduction edge less the channel's. By our own rule, the glass's valence edge passes over one filled level for every 20 anions, which in oxides usually puts it 0.2 to 0.7 eV under the highest, and with nitrogen can put it further. Its conduction edge passes over up to as many empty levels that are spread over fewer than ten atoms.", "run_times": ["r²SCAN and HSE06 on the channel's crystal (8 atoms): 8 s on 16 vCPUs (Intel Xeon).", "melt, quench and vibrations of the glass with PET-MAD, 6 runs (113 atoms): 1,919 to 2,531 s each on 4 vCPUs (AMD EPYC).", "r²SCAN relaxation of the glass in the DFT code, 6 runs (113 atoms): 293 to 877 s each on 16 vCPUs (Intel Xeon).", "levels of the glass in the DFT code, once with HSE06 and twice with dielectric-dependent PBE0, 6 runs (113 atoms): 265 to 465 s each on 16 vCPUs (Intel Xeon).", "melt and quench of the insulator on the channel with PET-MAD, 10 runs (289 atoms): 827 to 1,871 s each on 16 vCPUs (AMD EPYC, Intel Xeon).", "r²SCAN relaxation of the stack in the DFT code, 10 runs (385 atoms): 157 to 227 s each on 16 vCPUs (AMD EPYC, Intel Xeon)."]}